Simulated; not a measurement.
{"formula": "CsGdCdSe3", "space_group": "Cmcm", "property": "relaxed structure and ground state", "method": {"name": "LAK", "program": "VASP 6.6.1", "in_general": "The crystal is relaxed with density functional theory in VASP, a plane-wave PAW code, using LAK, a meta-GGA functional, with spin. DFT starts from a learned potential's guess (PET-MAD or PET-OMat) where that lies near the starting structure, and from the starting structure too where the guess goes far. A few collinear magnetic orders are tried wherever a moment survives, and the relaxation keeps the starting symmetry unless such an order lowers it. All this is at 0 K, for perfectly ordered crystals, without zero-point energy, spin–orbit coupling, a Hubbard U or long-range dispersion forces. VASP gives the energies, forces and stresses, and our own optimiser moves the atoms and the cell, with the stress corrected for the finite cutoff."}, "structure": {"cell": {"a": 4.376, "b": 16.139, "c": 11.406}, "sites": [["Cs", "4c", 0, 0.2595, 0.25], ["Gd", "4a", 0, 0, 0], ["Cd", "4c", 0, 0.5434, 0.25], ["Se", "4c", 0, 0.9425, 0.25], ["Se", "8f", 0, 0.38, 0.5464]], "relaxed_in": "LAK", "starting_structure": "a measured one from the Crystallography Open Database", "before_relaxation": {"space_group": "Cmcm", "cell": {"a": 4.278, "b": 15.832, "c": 11.155}, "sites": [["Cs", "4c", 0, 0.2577, 0.25], ["Gd", "4a", 0, 0, 0], ["Cd", "4c", 0, 0.5417, 0.25], ["Se", "4c", 0, 0.9404, 0.25], ["Se", "8f", 0, 0.3786, 0.5471]]}}, "values": {"volume_Å3_per_atom": 33.57, "density_g_per_cm3": 5.27, "formation_energy_eV_per_atom": -1.553, "band_gap_eV": 2.85, "least_direct_gap_eV": 2.85, "magnetic_order": "antiferromagnetic", "net_spin_moment_μB_per_formula_unit": 0.0, "largest_atomic_spin_moment_μB": 7.01}, "measured": ["Measured at 153 K: a = 4.278 Å, b = 15.832 Å and c = 11.155 Å (Mitchell et al., Inorganic Chemistry, 2003; COD 4313792). The relaxed volume is 6.6% larger. In the measured cell, the relaxed fractional coordinates put every atom within 0.04 Å of its measured place."], "notes_on_the_results": {"notes": ["Relaxed CsGdCdSe₃: space group Cmcm, 12 atoms in the primitive cell, 33.57 Å³ per atom, 5.27 g/cm³", "Neighbours: Cs has 8 Se (2 at 3.68, 2 at 3.90 and 4 at 3.91 Å). Gd has 6 Se (4 at 2.97 and 2 at 3.00 Å) [GdSe₆ octahedron, angles 85 to 95°]. Cd has 4 Se (2 at 2.63 and 2 at 2.73 Å) [CdSe₄ tetrahedron, angles 106 to 124°]. Se1 has 2 Cd at 2.73 Å, 2 Gd at 3.00 Å and 2 Cs at 3.68 Å. Se2 has 1 Cd at 2.63 Å, 2 Gd at 2.97 Å and 3 Cs (1 at 3.90 and 2 at 3.91 Å). The shortest Gd–Cd distance is 3.66 Å.", "Formation energy: −1.553 eV per atom, from bcc Cs (space group Im-3m), ferromagnetic hcp Gd (space group P6_3/mmc), hcp Cd (space group P6_3/mmc) and trigonal Se (space group P3_121).", "Magnetism: antiferromagnetic, with no net moment. Spins are parallel out to 4.38 Å, and opposed in all of the Gd–Gd pairs at 5.70 Å and in all at 7.19 Å. The spins form alternating (001) layers, 5.7 Å apart. The pairs that Se bridges at over 140° are Gd–Se–Gd at 5.70 Å (144°), all opposed. The moments within atomic spheres, whose radii are about 0.4 of each atom's shortest bond and so grow with it, are Gd ±7.01 μB.", "No state is clearly lower than this one, of those found from nine collinear starts. On the structure relaxed from parallel spins, rougher runs with fewer k-points give the states these energies in meV per Gd, by the share of Gd–Gd pairs that are opposed: all at 4.38 Å, all at 5.70 Å and half at 8.36 Å, −2.3; all at 4.38 Å, half at 5.70 Å and half at 8.36 Å, −1.9; none at 4.38 Å, half at 5.70 Å and all at 8.36 Å, −1.6; this order (none at 4.38 Å, all at 5.70 Å and none at 8.36 Å), −1.3; parallel, 0. With the full k-points, and relaxed only where that promised a gain, this state lies 1.1 meV per Gd below parallel spins. This order promised next to none, so its structure is the one to which the parallel start relaxed. The list leaves out further states, from −1.1 up.", "Band gap (LAK): 2.85 eV, direct, at Γ."]}, "run_times": {"this_calculation": ["VASP, LAK single point, 10 runs (spin-polarised, light settings): from 5.1 min (12 atoms, 12 k-points) to 27 min (24 atoms, 12 k-points) on 4 vCPUs, summing to 2.2 h.", "VASP, LAK single point, 6 runs (spin-polarised): from 5.5 min (24 atoms, 12 k-points, light settings) to 27 min (24 atoms, 40 k-points) on 16 vCPUs, summing to 66 min.", "The learned potential PET-OMat, finite-difference Hessian to precondition DFT's relaxation (12 atoms): 11 s on 4 vCPUs (Intel Xeon).", "VASP, LAK relaxation (12 atoms, 20 k-points, spin-polarised, 7 steps): 34 min on 16 vCPUs (Intel Xeon).", "VASP, LAK single point with band energies (12 atoms, 80 k-points, bands at 72 k-points, spin-polarised): 24 min on 16 vCPUs (AMD EPYC).", "Together these used 42 vCPU-hours."]}}